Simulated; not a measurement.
{"series": "Knocking Si, kicked with any ligands of its own, off a rearranged form of amorphous SiO₂ with free OH, along the normal, after a modification (added HCl)", "what_changes": "the coverage, and with it the site", "about": "These values are gathered from the members' own records, and the series may have further members that aren't given here. A pair of members is compared in the methods that have both. The methods disagree on it if two put it in opposite orders, each by more than any stated margin, and it's otherwise too close to tell if one is within that margin. Signs are counted likewise. A percentage is null where the mean size is within the margin. Agreement between methods doesn't show that they're right.", "quantities": [{"quantity": "the least kick that takes it off, in eV", "methods_and_checks": ["Molecular dynamics in r²SCAN in VASP, on few k-points, with each threshold found to within 3%. Where surfaces are compared, each has one site, chosen for its few bonds to the host, and beside a foreign atom if any is. It needn't be the easiest site. A group's atoms all get the same velocity, and the threshold for a recoil of just one of them could be quite different. A sample was searched again in other functionals. Three thresholds in r²SCAN were checked against electron-beam damage. A threshold's largest part is the energy to free an atom, which was checked by 24 elements' cohesive energies, without zero-point or spin–orbit terms. In r²SCAN those are a mean of 0.36 eV (6%) off, and the differences between elements 0.51 eV (25%), of which 94% have the right sign. The three thresholds meet the marks that were set beforehand, and those differences miss theirs, of 20%. Neither check has a surface of this sort, so it's unchecked."], "members": [{"member": "1 in the cell, or 0.7 per nm²: SiCl from atom 69, with 3 bonds to O", "note": "SiO leaves. A weaker kick tears the group apart, so this doesn't show how strongly its leading atom is held. Its own record lists doubts.", "r²SCAN": 36.8}, {"member": "2 in the cell, or 1.4 per nm²: SiCl(OH) from atom 71, with 2 bonds to O", "note": "Si(OH) leaves. A weaker kick tears the group apart, so this doesn't show how strongly its leading atom is held. Its own record lists doubts.", "r²SCAN": 27.1}, {"member": "6 in the cell, or 4.1 per nm²: SiCl₂ from atom 73, with 2 bonds to O", "note": "A weaker kick tears the group apart, so this doesn't show how strongly its leading atom is held. Its own record lists doubts.", "r²SCAN": 31.4}]}, {"quantity": "the frozen removal energy, in eV", "methods_and_checks": ["In VASP, on few k-points. The energy to take the kicked atoms far away with every atom frozen, theirs and the slab's, as single points on the r²SCAN structure. The slab and the free atoms are each neutral, and each the lowest that a few starting spins led to. The other methods start from r²SCAN's electronic states, and only rVV10 has long-range dispersion. Nothing relaxes, so it's more than a desorption energy. It can't be measured."], "members": [{"member": "1 in the cell, or 0.7 per nm²: SiCl from atom 69, with 3 bonds to O", "note": "Its own record lists doubts.", "r²SCAN": 15.34, "r²SCAN+rVV10": 15.53, "PBEsol": 15.67, "RPBE": 14.03, "HSE06": 15.18}, {"member": "2 in the cell, or 1.4 per nm²: SiCl(OH) from atom 71, with 2 bonds to O", "note": "Its own record lists doubts.", "r²SCAN": 10.57, "r²SCAN+rVV10": 10.81, "PBEsol": 10.58, "RPBE": 9.21, "HSE06": 10.34}, {"member": "6 in the cell, or 4.1 per nm²: SiCl₂ from atom 73, with 2 bonds to O", "note": "Its own record lists doubts.", "r²SCAN": 10.22, "r²SCAN+rVV10": 10.45, "PBEsol": 10.13, "RPBE": 9.02, "HSE06": 10.02}], "agreement": {"margin": 0.1, "all methods": {"on_each_member's_sign": {"agree": 3, "disagree": 0}, "on_each_pair's_order": {"agree": 3, "disagree": 0}}, "r²SCAN+rVV10 against r²SCAN": {"on_each_member's_sign": {"agree": 3, "disagree": 0}, "on_each_pair's_order": {"agree": 3, "disagree": 0}, "mean_difference": 0.22, "mean_absolute_difference_as_percent_of_the_mean_size": 1.8, "mean_absolute_difference_in_changes_between_members_as_percent_of_their_mean_size": 1.0}, "PBEsol against r²SCAN": {"on_each_member's_sign": {"agree": 3, "disagree": 0}, "on_each_pair's_order": {"agree": 3, "disagree": 0}, "mean_difference": 0.0833, "mean_absolute_difference_as_percent_of_the_mean_size": 1.2, "mean_absolute_difference_in_changes_between_members_as_percent_of_their_mean_size": 8.2}, "RPBE against r²SCAN": {"on_each_member's_sign": {"agree": 3, "disagree": 0}, "on_each_pair's_order": {"agree": 3, "disagree": 0}, "mean_difference": -1.29, "mean_absolute_difference_as_percent_of_the_mean_size": 10.7, "mean_absolute_difference_in_changes_between_members_as_percent_of_their_mean_size": 3.1}, "HSE06 against r²SCAN": {"on_each_member's_sign": {"agree": 3, "disagree": 0}, "on_each_pair's_order": {"agree": 3, "disagree": 0}, "mean_difference": -0.197, "mean_absolute_difference_as_percent_of_the_mean_size": 1.6, "mean_absolute_difference_in_changes_between_members_as_percent_of_their_mean_size": 1.4}}}]}